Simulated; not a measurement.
{"formula": "K4VF6", "space_group": "R-3c", "property": "electric field gradients and quadrupole couplings", "method": {"name": "r²SCAN+U (U = 1 eV on V)", "program": "dft", "known_error": "In our tests on 74 crystals, none a known magnet or with a U, 83 quadrupole couplings lay typically 10% from the measured ones, but small ones can be far off, and in four salts with nearly degenerate d orbitals Fe's Mössbauer splittings were mostly 1.6 to 3 times too large."}, "notes": ["The gradients are for atoms at rest. Vzz is the tensor's principal value of largest size. A coupling is the size of eQVzz/h, for the isotope's tabulated quadrupole moment Q (Stone, IAEA, INDC(NDS)-0833, 2021). A site's number counts its element's sites in the structure's order.", "The gradients are those of the magnetic state, whose order, uneven filling of the orbitals or slight distortion can give a site a gradient or an asymmetry that the structure's symmetry forbids. Where it makes a site's atoms differ, the largest is given. An NQR line leaves out the hyperfine field of that order, which would split it.", "The remaining notes are on the crystal's structure and ground state.", "In our tests on five chlorides and bromides, the gap in r²SCAN with a U was up to 1.5 eV too narrow. We have tested no fluoride, whose gap may be several eV too narrow.", "r²SCAN+U can choose the wrong magnetic order, or give one to a crystal that really has none."], "caution": "The crystal's structure or ground state is in some doubt; see the notes after the results.", "values": {"sites": {"K1": {"Vzz_1e21_V_per_m2": -4.69, "asymmetry": 0.0, "isotope": "39K", "quadrupole_coupling_size_MHz": 6.83, "highest_NQR_line_MHz": 3.42}, "K2": {"Vzz_1e21_V_per_m2": -1.96, "asymmetry": 0.04, "isotope": "39K", "quadrupole_coupling_size_MHz": 2.85, "highest_NQR_line_MHz": 1.43}, "V": {"Vzz_1e21_V_per_m2": 0.114, "asymmetry": 0.0, "Vzz_axis": "along c", "isotope": "51V", "quadrupole_coupling_size_MHz": 0.143, "highest_NQR_line_MHz": 0.031}, "F": {"Vzz_1e21_V_per_m2": 3.9, "asymmetry": 0.2}}}, "structure": {"cell": {"a": 10.059, "c": 12.583}, "sites": [["K", "6a", 0, 0, 0.25], ["K", "18e", 0.3649, 0, 0.25], ["V", "6b", 0, 0, 0], ["F", "36f", 0.0243, 0.1804, 0.4032]], "relaxed_in": "r²SCAN+U (U = 1 eV on V)", "starting_structure": "a calculated one from the Alexandria database"}, "ground_state": {"method": "r²SCAN+U", "program": "dft", "energy_above_hull_meV_per_atom": 6, "magnetic_order": "antiferromagnetic", "kind_of_order_is_decided_in_this_method": false}, "notes_on_the_results": {"notes": ["By Löwdin's projections, V's d orbitals hold 3.54 electrons, and dxy + dx²−y² − (dxz + dyz)/2 − dz² is 0.00, with z along the axis of Vzz. These counts move charge from anions to cations, so they compare only between sites with like neighbours, and to about 0.03 electron. A positive imbalance makes Vzz more positive, but uneven p orbitals, which aren't counted, often outweigh it.", "The remaining notes are on the crystal's structure and ground state.", "The magnetic order is undecided, since the lowest states are too close to rank with confidence.", "The gap depends on the order: in r²SCAN+U and on the same k-points, another state, with a net moment of 3.0 μB per formula unit, has a gap that is 0.07 eV narrower."]}, "run_times": {"this_property": ["r²SCAN+U single point with electric field gradients (22 atoms, 108 k-points, spin-polarised): 26 s on 16 vCPUs (Intel Xeon).", "r²SCAN+U single point (22 atoms, 108 k-points, spin-polarised): 23 s on 16 vCPUs (Intel Xeon).", "Together these used 13 vCPU-minutes."]}}